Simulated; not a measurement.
{"formula": "CrMnAlB2", "space_group": "Amm2", "property": "magnetic ground state among collinear orders", "method": {"name": "r²SCAN", "program": "dft", "known_error": "On metals of V to Ni other than oxides and halides in our tests, it told rightly whether a magnet has a net moment or is an antiferromagnet in 82 of 96, made strong magnets' net moments 14% too large on average, and gave moments to 13 of 22 that have no magnetic order. Its competing phases and elements may have used one too. Put on one zero, their energies agreed within 0.13 meV per atom in nine of ten, but about one magnetic run in fifty ended in another state."}, "notes": ["The moments are spins alone, and a site's is that within a sphere whose radius is about 0.4 of its atom's shortest bond.", "r²SCAN puts the magnetic metals Cr, Fe and Co too low in energy beside many of their compounds, so one that has been made can seem unstable, most of all where that element is among its competing phases.", "Plain r²SCAN's moments in the antiferromagnetic metals that we tested were about right where the measured ones are large, but 1 to 2 μB too high where those are about 2 μB or less. Plain r²SCAN also gives moments, small or large, to many metals that have no magnetic order."], "caution": "Some of these results are doubtful; see the notes after them.", "values": {"magnetic_order": "antiferromagnetic", "kind_of_order_is_decided_in_this_method": true, "net_moment_μB_per_formula_unit": 0.0, "site_moments_μB": {"Cr": [0.58, -0.58], "Mn": [1.96, -1.96]}, "list_of_orders": [{"order": "the ground state's order (spins opposed in half of the Cr–Mn pairs at 2.66 Å, all of the Cr–Cr pairs at 2.91 Å and none at 2.95 Å)", "energy_meV_per_magnetic_atom": -59}, {"order": "spins opposed in half of the Cr–Mn pairs at 2.66 Å, all of the Cr–Cr pairs at 2.91 Å and all at 2.95 Å (0.4 μB on Cr and 1.0 μB on Mn)", "energy_meV_per_magnetic_atom": -22}, {"order": "parallel spins on Mn with Cr opposed (0.4 μB on Cr)", "energy_meV_per_magnetic_atom": 0}]}, "structure": {"cell": {"a": 2.948, "b": 2.906, "c": 10.958}, "sites": [["Cr", "2a", 0, 0, 0], ["Mn", "2a", 0, 0, 0.2963], ["Al", "2b", 0.5, 0, 0.6484], ["B", "2b", 0.5, 0, 0.444], ["B", "2b", 0.5, 0, 0.855]], "relaxed_in": "r²SCAN", "starting_structure": "a calculated one from the Open Quantum Materials Database"}, "ground_state": {"method": "r²SCAN", "program": "dft", "energy_above_hull_meV_per_atom": 7}, "notes_on_the_results": {"notes": ["By their coarse meshes of k-points, the list's energies can be several meV off.", "Spins are opposed in half of the Cr–Mn pairs at 2.66 Å and in all of the Cr–Cr pairs at 2.91 Å.", "This is the lowest state found from 26 collinear starts. The list's distances and energies, per Cr or Mn atom, are from rougher runs with fewer k-points, on one structure close to the final one. With the two compared states relaxed and with the full k-points, this state lies 59 meV per Cr or Mn atom below the state whose large Mn spins are parallel. The list leaves out further states, from +23 up.", "In its magnetic order, a distortion strains the crystal by up to 0.2% and shifts atoms by up to 0.01 Å, which is averaged out in the structure that is given."]}}